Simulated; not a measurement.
{"formula": "Ba2PtAuN", "space_group": "P4/mmm", "property": "plasma frequency and Fermi velocity", "method": {"name": "r²SCAN+rVV10", "program": "The DFT code and BoltzTraP2 26.3.1", "known_error": "In our tests on 28 metals, its plasma frequencies missed the measured ones by 13% in the median and were mostly too high, most of all in the magnets Fe and FeSn, at 1.7 and 2.6 times the measured."}, "notes": ["BoltzTraP2 interpolated the bands from 405 irreducible k-points. The sums over the Fermi surface are at 300 K, without spin–orbit coupling. The plasma frequency is Drude's, unscreened. All electrons are taken to have one mean free path λ, which isn't calculated. Correlations that make electrons heavier are left out."], "structure": {"cell": {"a": 5.709, "c": 3.825}, "sites": [["Ba", "2e", 0, 0.5, 0.5], ["Pt", "1a", 0, 0, 0], ["Au", "1c", 0.5, 0.5, 0], ["N", "1b", 0, 0, 0.5]], "relaxed_in": "r²SCAN+rVV10", "starting_structure": "a calculated one from the Alexandria database"}, "values": {"plasma_frequency_eV": 3.96, "rms_fermi_velocity_1e5_m_per_s": 6.16, "resistivity_times_mean_free_path_1e-16_ohm_m2": 20.6, "lowest_plasma_frequency_eV": 3.53, "highest_plasma_frequency_eV": 4.69, "resistivity_times_mean_free_path_along_best_axis_1e-16_ohm_m2": 14.6, "resistivity_times_mean_free_path_along_worst_axis_1e-16_ohm_m2": 25.9}, "ground_state": {"method": "r²SCAN+rVV10", "program": "dft", "energy_above_hull_meV_per_atom": 19, "magnetic_order": "none"}, "notes_on_the_results": {"notes": ["The plasma frequency is 3.53 eV in the ab plane and 4.69 along c, with a root mean square of 3.96. On their own k-mesh, these sums have 0.39 states per eV and atom at the Fermi level.", "The resistivity times λ is 25.9 × 10⁻¹⁶ Ω m² in the ab plane and 14.6 along c, with a harmonic mean of 20.6."]}, "run_times": {"this_property": ["r²SCAN+rVV10 single point with band energies, 2 runs (5 atoms, 350 k-points): 11 s (bands at 70 k-points) and 11 s (bands at 165 k-points) on 4 vCPUs (AMD EPYC).", "r²SCAN+rVV10 single point with band energies, 3 runs (5 atoms, 350 k-points): from 7 s to 8 s (both of those: bands at 320 k-points) on 16 vCPUs (AMD EPYC), summing to 23 s.", "BoltzTraP2, band interpolation and Boltzmann transport, 3 runs (5 atoms, 4 bands): from 7 s (70 irreducible k-points) to 7 s (405 irreducible k-points) on 4 vCPUs (AMD EPYC), summing to 21 s.", "Together these used 9.0 vCPU-minutes."]}}